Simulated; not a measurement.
{"series": "Core levels after adsorption of O on hydroxylated amorphous oxides", "what_changes": "the oxide", "about": "These values are gathered from the members' own records, and the series may have further members that aren't given here. A pair of members is compared in the methods that have both. The methods disagree on it if two put it in opposite orders, each by more than any stated margin, and it's otherwise too close to tell if one is within that margin. Signs are counted likewise. A percentage is null where the mean size is within the margin. Agreement between methods doesn't show that they're right.", "quantities": [{"quantity": "O 1s binding energy from the clean face's vacuum level, in eV", "methods_and_checks": ["Plane-wave PAW DFT in VASP 6.6.1, as the difference of total energies with and without a core hole, corrected on a surface for the hole's periodic images. Each functional takes the same structure, which r²SCAN+rVV10 in our DFT code relaxed, mostly from a learned potential's proposal. Each element's binding energies are tied to one measured line, so the functionals' agreement on their size shows little, and it's their changes between members that test them. The runs have a frozen core, and on our test molecules r²SCAN's 2p shifts of Al, Si, P and S were on average 6 to 7% larger than all-electron PySCF's, by up to 0.6 eV, and some metals' were off by as large a share or more. A small shift whose initial- and final-state parts nearly cancel can be off by a larger one. A member with unlike atoms of an element gives the sort that its note names. Unless the quantity names an element, that atom can be of another element from one member to the next, as the one that binds comes first. Outside metals each face has its own zero, its vacuum level, so a change of binding energy between faces includes that of their potentials, and spectra wouldn't show it as it stands. Members can differ in their site and coverage, and their own records have the known errors."], "members": [{"member": "amorphous Al₂O₃ with 7.2 OH per nm²", "note": "1s of O, bonded to O and Al of the surface; its own record has a doubt. Its energy was slow to settle, probably as electrons drifted into a level that the hole pulls down, so every functional's value may include some or all of that transfer. Its values, but for PBEsol's, are from a second start, which stops sooner, with less transfer of electrons, and where a transfer is real the first may be the better.", "HSE06": 537.69, "PBEsol": 537.45}, {"member": "amorphous SiO₂ with 4.1 OH per nm²", "note": "1s of O, bonded to O and Si of the surface; its own record has a doubt; its sort is unchecked against measurements. Its energy was slow to settle, probably as electrons drifted into a level that the hole pulls down, so every functional's value may include some or all of that transfer.", "HSE06": 539.54, "PBEsol": 539.3}, {"member": "amorphous InGaZnO₄ with 6.9 OH per nm²", "note": "1s of O, bonded to O and Ga of the surface; its own record has a doubt; its sort is unchecked against measurements. Its energy was slow to settle, probably as electrons drifted into a level that the hole pulls down, so every functional's value may include some or all of that transfer.", "r²SCAN": 536.29, "HSE06": 536.46, "PBEsol": 536.35}, {"member": "amorphous HfO₂ with 6.7 OH per nm²", "note": "1s of O, bonded to O and 2 Hf of the surface; its own record has a doubt; its sort is unchecked against measurements. Its energy was slow to settle, probably as electrons drifted into a level that the hole pulls down, so every functional's value may include some or all of that transfer.", "r²SCAN": 536.44, "HSE06": 536.53, "PBEsol": 536.54}]}, {"quantity": "shift from the substrate's own line, of a surface atom that the species has changed, in eV", "methods_and_checks": ["Plane-wave PAW DFT in VASP 6.6.1, as the difference of total energies with and without a core hole, corrected on a surface for the hole's periodic images. Each functional takes the same structure, which r²SCAN+rVV10 in our DFT code relaxed, mostly from a learned potential's proposal. Each element's binding energies are tied to one measured line, so the functionals' agreement on their size shows little, and it's their changes between members that test them. The runs have a frozen core, and on our test molecules r²SCAN's 2p shifts of Al, Si, P and S were on average 6 to 7% larger than all-electron PySCF's, by up to 0.6 eV, and some metals' were off by as large a share or more. A small shift whose initial- and final-state parts nearly cancel can be off by a larger one. A member with unlike atoms of an element gives the sort that its note names. Unless the quantity names an element, that atom can be of another element from one member to the next, as the one that binds comes first. Outside metals each face has its own zero, its vacuum level, so a change of binding energy between faces includes that of their potentials, and spectra wouldn't show it as it stands. Members can differ in their site and coverage, and their own records have the known errors."], "members": [{"member": "amorphous Al₂O₃ with 7.2 OH per nm²", "note": "2p3/2 of surface Al bonded to 4 O, and to O of the species", "r²SCAN": -0.11, "HSE06": -0.1, "PBEsol": -0.09}, {"member": "amorphous SiO₂ with 4.1 OH per nm²", "note": "2p3/2 of surface Si bonded to 3 O, and to O of the species; its sort is unchecked against measurements", "r²SCAN": 0.11, "HSE06": 0.14, "PBEsol": 0.12}, {"member": "amorphous InGaZnO₄ with 6.9 OH per nm²", "note": "1s of surface O bonded to Zn and Ga, and to O of the species; its sort is unchecked against measurements", "r²SCAN": 2.41, "HSE06": 2.45, "PBEsol": 2.43}, {"member": "amorphous HfO₂ with 6.7 OH per nm²", "note": "4f7/2 of surface Hf bonded to 6 O, and to O of the species; its sort is unchecked against measurements", "r²SCAN": 0.23, "HSE06": 0.27, "PBEsol": 0.2}], "agreement": {"margin": 0.1, "all methods": {"on_each_member's_sign": {"agree": 3, "disagree": 0, "too_close_to_tell": 1}, "on_each_pair's_order": {"agree": 5, "disagree": 0, "too_close_to_tell": 1}}, "HSE06 against r²SCAN": {"on_each_member's_sign": {"agree": 3, "disagree": 0, "too_close_to_tell": 1}, "on_each_pair's_order": {"agree": 6, "disagree": 0}, "mean_difference": 0.03, "mean_absolute_difference_as_percent_of_the_mean_size": 4.2, "mean_absolute_difference_in_changes_between_members_as_percent_of_their_mean_size": 1.3}, "PBEsol against r²SCAN": {"on_each_member's_sign": {"agree": 3, "disagree": 0, "too_close_to_tell": 1}, "on_each_pair's_order": {"agree": 5, "disagree": 0, "too_close_to_tell": 1}, "mean_difference": 0.005, "mean_absolute_difference_as_percent_of_the_mean_size": 2.8, "mean_absolute_difference_in_changes_between_members_as_percent_of_their_mean_size": 2.1}}}]}